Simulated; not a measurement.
{"material": "amorphous Ti₀.₆Ga₀.₄O₁.₁N₀.₄₇ on GaN", "family": "amorphous insulators on GaN and silicon carbide", "design": {"channel": "GaN", "host": "Ti", "guest": "Ga", "share": 0.4, "nitrogen": 0.3}, "what": "one periodic stack of amorphous Ti₀.₆Ga₀.₄O₁.₁N₀.₄₇ and GaN(0001), with two interfaces", "formula": "Ga139Ti29H18N145O58", "method": "Quenched from the melt with the learned potential PET-MAD, and partly relaxed in r²SCAN with the channel's inner planes held. The barriers use this stack's line-up, HSE06 edges for the channel, and dielectric-dependent PBE0 edges for the vibrating glass. The channel is two mirrored halves, whose backs are capped with hydrogen and face each other across a gap.", "check_against_measurements": {"summary": "Barriers for holes were compared with 18 photoemission values from three groups, mostly of simple oxides on GaN. A change of insulator within one group's values was 0.63 eV off, against 1.03 eV for predicting no change, but among the metal oxides alone it was hardly better than predicting no change. Barriers for electrons failed the same check (1.6 eV off, no better than no change), and oxynitrides, the interface's own dipole and the other properties are unchecked.", "properties": {"barrier for holes": {"bar": "missed, with an error in a change of 0.63 eV, where 0.5 was allowed and predicting no change gives 1.03", "least_change_taken_as_resolved": "0.65 eV"}}, "failed": {"barrier for electrons": "an error in a change of 1.63 eV, against a bar of 0.50 and 1.60 for predicting no change"}}, "known_limit": "Against 12 measured cases on GaN and SiC, ten of this method's conduction edges were within about 0.8 eV, as often high as low. MgO's was about 3 eV too low, and that of an oxide of Al and Ti 1.5 eV too high. So a change in the barrier for electrons between insulators was no better than predicting none.", "caveats": ["By our own rule, a cell is partly crystallised if its cations' strongest Bragg peak is over half a perfect crystal's. Glassy ones have 0.15 to 0.4 of it, and some lie between.", "The hybrid's gaps of these glasses can miss those of real films by about 2 eV either way. Silica's is 9.9 eV against a measured 8.9 (Afanas'ev and Stesmans, 2000), and MgO's barriers on GaN are 2.3 eV for holes and 0.1 for electrons, against a measured 1.2 and 2.8 (Supardan and colleagues, 2019)."], "against_photoemission": "This very pair wasn't compared. In the check's TiO₂ on GaN, the insulator's conduction edge over the channel's valence edge is 0.53 eV above one group's measured value, and the barrier for holes is 0.34 eV above one group's measured value. Nitrogen moves the valence edge, and this design may miss by another amount.", "quench_ps": 13.8, "partly_crystallised": false, "strongest_bragg_peak_of_the_cations": 0.391, "barriers_ev": {"electrons": 0.062, "holes": 0.425}, "r2scan_gap_at_one_k_point_ev": 2.061, "largest_force_left_ev_angstrom": 0.225, "structure_from_learned_potential": {"lattice_angstrom": [[9.567, 5.524, 0.0], [-9.567, 5.524, 0.0], [0.0, 0.0, 45.957]], "sites_fractional": [["Ga", 0.9988, 0.5039, 0.6093], ["Ga", 0.1665, 0.8362, 0.6093], ["Ga", 0.9986, 0.0047, 0.6088], ["Ga", 0.1659, 0.3375, 0.6095], ["Ga", 0.3311, 0.6664, 0.6095], ["Ga", 0.3286, 0.1681, 0.6098], ["Ga", 0.4984, 0.5047, 0.6086], ["Ga", 0.6617, 0.8424, 0.6125], ["Ga", 0.4947, 0.0062, 0.6086], ["Ga", 0.667, 0.335, 0.6129], ["Ga", 0.8337, 0.6726, 0.6125], ["Ga", 0.835, 0.1733, 0.6095], ["N", 0.1657, 0.6689, 0.5958], ["N", 0.3294, 0.0039, 0.5948], ["N", 0.165, 0.1709, 0.5954], ["N", 0.3319, 0.502, 0.595], ["N", 0.4959, 0.8372, 0.5966], ["N", 0.5006, 0.3356, 0.598], ["N", 0.6679, 0.6755, 0.5976], ["N", 0.8297, 0.0033, 0.5969], ["N", 0.6665, 0.1712, 0.5967], ["N", 0.8296, 0.5033, 0.5975], ["N", 0.9982, 0.8361, 0.5962], ["N", 0.0008, 0.3392, 0.5954], ["Ga", 0.1667, 0.6669, 0.5537], ["Ga", 0.3326, 0.0003, 0.5532], ["Ga", 0.1666, 0.1671, 0.5535], ["Ga", 0.3328, 0.4999, 0.5533], ["Ga", 0.4998, 0.8335, 0.5541], ["Ga", 0.5006, 0.3332, 0.5546], ["Ga", 0.6678, 0.6687, 0.5547], ["Ga", 0.8323, 0.9999, 0.5542], ["Ga", 0.667, 0.1679, 0.5541], ["Ga", 0.8323, 0.5005, 0.5546], ["Ga", 0.9995, 0.8331, 0.554], ["Ga", 0.0004, 0.3342, 0.5535], ["N", 0.0, 0.5, 0.5401], ["N", 0.1667, 0.8333, 0.5401], ["N", 0.0, 0.0, 0.5401], ["N", 0.1667, 0.3333, 0.5401], ["N", 0.3333, 0.6667, 0.5401], ["N", 0.3333, 0.1667, 0.5401], ["N", 0.5, 0.5, 0.5401], ["N", 0.6667, 0.8333, 0.5401], ["N", 0.5, 0.0, 0.5401], ["N", 0.6667, 0.3333, 0.5401], ["N", 0.8333, 0.6667, 0.5401], ["N", 0.8333, 0.1667, 0.5401], ["Ga", 0.0, 0.5, 0.4975], ["Ga", 0.1667, 0.8333, 0.4975], ["Ga", 0.0, 0.0, 0.4975], ["Ga", 0.1667, 0.3333, 0.4975], ["Ga", 0.3333, 0.6667, 0.4975], ["Ga", 0.3333, 0.1667, 0.4975], ["Ga", 0.5, 0.5, 0.4975], ["Ga", 0.6667, 0.8333, 0.4975], ["Ga", 0.5, 0.0, 0.4975], ["Ga", 0.6667, 0.3333, 0.4975], ["Ga", 0.8333, 0.6667, 0.4975], ["Ga", 0.8333, 0.1667, 0.4975], ["N", 0.1667, 0.6667, 0.4836], ["N", 0.3333, 1.0, 0.4836], ["N", 0.1667, 0.1667, 0.4836], ["N", 0.3333, 0.5, 0.4836], ["N", 0.5, 0.8333, 0.4836], ["N", 0.5, 0.3333, 0.4836], ["N", 0.6667, 0.6667, 0.4836], ["N", 0.8333, 1.0, 0.4836], ["N", 0.6667, 0.1667, 0.4836], ["N", 0.8333, 0.5, 0.4836], ["N", 0.0, 0.8333, 0.4836], ["N", 1.0, 0.3333, 0.4836], ["Ga", 0.1667, 0.6667, 0.441], ["Ga", 0.3333, 1.0, 0.441], ["Ga", 0.1667, 0.1667, 0.441], ["Ga", 0.3333, 0.5, 0.441], ["Ga", 0.5, 0.8333, 0.441], ["Ga", 0.5, 0.3333, 0.441], ["Ga", 0.6667, 0.6667, 0.441], ["Ga", 0.8333, 1.0, 0.441], ["Ga", 0.6667, 0.1667, 0.441], ["Ga", 0.8333, 0.5, 0.441], ["Ga", 0.0, 0.8333, 0.441], ["Ga", 1.0, 0.3333, 0.441], ["N", 0.0, 0.5, 0.4271], ["N", 0.1667, 0.8333, 0.4271], ["N", 0.0, 0.0, 0.4271], ["N", 0.1667, 0.3333, 0.4271], ["N", 0.3333, 0.6667, 0.4271], ["N", 0.3333, 0.1667, 0.4271], ["N", 0.5, 0.5, 0.4271], ["N", 0.6667, 0.8333, 0.4271], ["N", 0.5, 0.0, 0.4271], ["N", 0.6667, 0.3333, 0.4271], ["N", 0.8333, 0.6667, 0.4271], ["N", 0.8333, 0.1667, 0.4271], ["Ga", 0.0, 0.5, 0.3845], ["Ga", 0.1667, 0.8333, 0.3845], ["Ga", 0.0, 0.0, 0.3845], ["Ga", 0.1667, 0.3333, 0.3845], ["Ga", 0.3333, 0.6667, 0.3845], ["Ga", 0.3333, 0.1667, 0.3845], ["Ga", 0.5, 0.5, 0.3845], ["Ga", 0.6667, 0.8333, 0.3845], ["Ga", 0.5, 0.0, 0.3845], ["Ga", 0.6667, 0.3333, 0.3845], ["Ga", 0.8333, 0.6667, 0.3845], ["Ga", 0.8333, 0.1667, 0.3845], ["N", 0.1667, 0.6667, 0.3705], ["N", 0.3333, 1.0, 0.3705], ["N", 0.1667, 0.1667, 0.3705], ["N", 0.3333, 0.5, 0.3705], ["N", 0.5, 0.8333, 0.3705], ["N", 0.5, 0.3333, 0.3705], ["N", 0.6667, 0.6667, 0.3705], ["N", 0.8333, 1.0, 0.3705], ["N", 0.6667, 0.1667, 0.3705], ["N", 0.8333, 0.5, 0.3705], ["N", 0.0, 0.8333, 0.3705], ["N", 1.0, 0.3333, 0.3705], ["H", 0.3333, 1.0, 0.3483], ["H", 0.1667, 0.1667, 0.3483], ["H", 0.3333, 0.5, 0.3483], ["H", 0.5, 0.8333, 0.3483], ["H", 0.6667, 0.6667, 0.3483], ["H", 0.6667, 0.1667, 0.3483], ["H", 0.8333, 0.5, 0.3483], ["H", 0.0, 0.8333, 0.3483], ["H", 1.0, 0.3333, 0.3483], ["Ga", 0.0029, 0.5012, 0.9991], ["Ga", 0.1705, 0.8362, 0.0002], ["Ga", 0.0041, 0.0002, 0.0005], ["Ga", 0.1709, 0.334, 0.9983], ["Ga", 0.3376, 0.6692, 0.003], ["Ga", 0.3347, 0.1661, 0.9991], ["Ga", 0.5011, 0.4968, 0.9993], ["Ga", 0.6692, 0.8344, 0.9988], ["Ga", 0.5012, 0.9989, 0.0007], ["Ga", 0.6685, 0.3316, 0.0006], ["Ga", 0.838, 0.667, 0.0003], ["Ga", 0.8339, 0.1644, 0.0004], ["N", 0.1689, 0.6691, 0.0139], ["N", 0.3363, 0.0021, 0.0144], ["N", 0.1696, 0.1683, 0.0136], ["N", 0.3356, 0.4983, 0.014], ["N", 0.5065, 0.8364, 0.015], ["N", 0.5012, 0.3322, 0.0138], ["N", 0.6676, 0.6659, 0.0122], ["N", 0.8355, 0.9978, 0.0137], ["N", 0.668, 0.1656, 0.0145], ["N", 0.8346, 0.4985, 0.0137], ["N", 0.0036, 0.8345, 0.0147], ["N", 0.0034, 0.3323, 0.0138], ["Ga", 0.1664, 0.667, 0.0565], ["Ga", 0.3338, 0.0005, 0.0565], ["Ga", 0.1673, 0.1673, 0.0561], ["Ga", 0.3333, 0.4987, 0.0564], ["Ga", 0.5018, 0.8345, 0.057], ["Ga", 0.5, 0.333, 0.0563], ["Ga", 0.6667, 0.6667, 0.0557], ["Ga", 0.8336, 0.9996, 0.0563], ["Ga", 0.6669, 0.1666, 0.0566], ["Ga", 0.8338, 0.4996, 0.0563], ["Ga", 0.0008, 0.8339, 0.0567], ["Ga", 0.0009, 0.3332, 0.056], ["N", 0.0, 0.5, 0.0704], ["N", 0.1667, 0.8333, 0.0704], ["N", 0.0, 0.0, 0.0704], ["N", 0.1667, 0.3333, 0.0704], ["N", 0.3333, 0.6667, 0.0704], ["N", 0.3333, 0.1667, 0.0704], ["N", 0.5, 0.5, 0.0704], ["N", 0.6667, 0.8333, 0.0704], ["N", 0.5, 0.0, 0.0704], ["N", 0.6667, 0.3333, 0.0704], ["N", 0.8333, 0.6667, 0.0704], ["N", 0.8333, 0.1667, 0.0704], ["Ga", 0.0, 0.5, 0.113], ["Ga", 0.1667, 0.8333, 0.113], ["Ga", 0.0, 0.0, 0.113], ["Ga", 0.1667, 0.3333, 0.113], ["Ga", 0.3333, 0.6667, 0.113], ["Ga", 0.3333, 0.1667, 0.113], ["Ga", 0.5, 0.5, 0.113], ["Ga", 0.6667, 0.8333, 0.113], ["Ga", 0.5, 0.0, 0.113], ["Ga", 0.6667, 0.3333, 0.113], ["Ga", 0.8333, 0.6667, 0.113], ["Ga", 0.8333, 0.1667, 0.113], ["N", 0.1667, 0.6667, 0.127], ["N", 0.3333, 1.0, 0.127], ["N", 0.1667, 0.1667, 0.127], ["N", 0.3333, 0.5, 0.127], ["N", 0.5, 0.8333, 0.127], ["N", 0.5, 0.3333, 0.127], ["N", 0.6667, 0.6667, 0.127], ["N", 0.8333, 1.0, 0.127], ["N", 0.6667, 0.1667, 0.127], ["N", 0.8333, 0.5, 0.127], ["N", 0.0, 0.8333, 0.127], ["N", 1.0, 0.3333, 0.127], ["Ga", 0.1667, 0.6667, 0.1695], ["Ga", 0.3333, 1.0, 0.1695], ["Ga", 0.1667, 0.1667, 0.1695], ["Ga", 0.3333, 0.5, 0.1695], ["Ga", 0.5, 0.8333, 0.1695], ["Ga", 0.5, 0.3333, 0.1695], ["Ga", 0.6667, 0.6667, 0.1695], ["Ga", 0.8333, 1.0, 0.1695], ["Ga", 0.6667, 0.1667, 0.1695], ["Ga", 0.8333, 0.5, 0.1695], ["Ga", 0.0, 0.8333, 0.1695], ["Ga", 1.0, 0.3333, 0.1695], ["N", 0.0, 0.5, 0.1835], ["N", 0.1667, 0.8333, 0.1835], ["N", 0.0, 0.0, 0.1835], ["N", 0.1667, 0.3333, 0.1835], ["N", 0.3333, 0.6667, 0.1835], ["N", 0.3333, 0.1667, 0.1835], ["N", 0.5, 0.5, 0.1835], ["N", 0.6667, 0.8333, 0.1835], ["N", 0.5, 0.0, 0.1835], ["N", 0.6667, 0.3333, 0.1835], ["N", 0.8333, 0.6667, 0.1835], ["N", 0.8333, 0.1667, 0.1835], ["Ga", 0.0, 0.5, 0.2261], ["Ga", 0.1667, 0.8333, 0.2261], ["Ga", 0.0, 0.0, 0.2261], ["Ga", 0.1667, 0.3333, 0.2261], ["Ga", 0.3333, 0.6667, 0.2261], ["Ga", 0.3333, 0.1667, 0.2261], ["Ga", 0.5, 0.5, 0.2261], ["Ga", 0.6667, 0.8333, 0.2261], ["Ga", 0.5, 0.0, 0.2261], ["Ga", 0.6667, 0.3333, 0.2261], ["Ga", 0.8333, 0.6667, 0.2261], ["Ga", 0.8333, 0.1667, 0.2261], ["N", 0.1667, 0.6667, 0.24], ["N", 0.3333, 1.0, 0.24], ["N", 0.1667, 0.1667, 0.24], ["N", 0.3333, 0.5, 0.24], ["N", 0.5, 0.8333, 0.24], ["N", 0.5, 0.3333, 0.24], ["N", 0.6667, 0.6667, 0.24], ["N", 0.8333, 1.0, 0.24], ["N", 0.6667, 0.1667, 0.24], ["N", 0.8333, 0.5, 0.24], ["N", 0.0, 0.8333, 0.24], ["N", 1.0, 0.3333, 0.24], ["H", 0.3333, 1.0, 0.2622], ["H", 0.1667, 0.1667, 0.2622], ["H", 0.3333, 0.5, 0.2622], ["H", 0.5, 0.8333, 0.2622], ["H", 0.6667, 0.6667, 0.2622], ["H", 0.6667, 0.1667, 0.2622], ["H", 0.8333, 0.5, 0.2622], ["H", 0.0, 0.8333, 0.2622], ["H", 1.0, 0.3333, 0.2622], ["O", 0.646, 0.0965, 0.6954], ["Ti", 0.2337, 0.1962, 0.7879], ["Ti", 0.8839, 0.5442, 0.677], ["O", 0.3113, 0.6389, 0.6497], ["Ga", 0.2033, 0.696, 0.6724], ["Ga", 0.688, 0.8275, 0.8402], ["O", 0.7592, 0.5762, 0.7536], ["N", 0.3591, 0.8524, 0.6925], ["O", 0.0352, 0.6565, 0.6994], ["Ga", 0.8474, 0.9657, 0.9355], ["Ti", 0.1857, 0.7948, 0.8859], ["O", 0.881, 0.7457, 0.8051], ["O", 0.6177, 0.1554, 0.8629], ["O", 0.477, 0.0225, 0.6481], ["O", 0.7074, 0.857, 0.7992], ["N", 0.6017, 0.6155, 0.8268], ["O", 0.0741, 0.8436, 0.8612], ["O", 0.4908, 0.53, 0.6482], ["O", 0.6763, 0.8527, 0.957], ["Ti", 0.5161, 0.3311, 0.9362], ["Ga", 0.9977, 0.3318, 0.9492], ["O", 0.067, 0.4891, 0.8167], ["Ti", 0.9917, 0.9523, 0.8824], ["Ga", 0.0119, 0.855, 0.6666], ["O", 0.1525, 0.1824, 0.856], ["N", 0.0278, 0.1527, 0.7931], ["N", 0.8771, 0.3814, 0.7003], ["Ti", 0.1737, 0.1587, 0.9333], ["Ti", 0.7176, 0.6548, 0.7887], ["N", 0.3264, 0.1624, 0.9569], ["Ti", 0.7677, 0.4065, 0.7702], ["N", 0.8786, 0.8356, 0.9103], ["O", 0.1773, 0.7672, 0.8022], ["N", 0.9815, 0.1138, 0.9086], ["Ga", 0.6892, 0.3226, 0.8868], ["N", 0.1624, 0.0204, 0.805], ["Ti", 0.6589, 0.2758, 0.6916], ["O", 0.3811, 0.677, 0.9643], ["O", 0.6441, 0.3083, 0.9599], ["O", 0.1692, 0.001, 0.9123], ["Ga", 0.5384, 0.9284, 0.6728], ["O", 0.8641, 0.2078, 0.6487], ["Ti", 0.1439, 0.1719, 0.6732], ["Ti", 0.9686, 0.9419, 0.7959], ["Ga", 0.3462, 0.509, 0.9422], ["O", 0.2163, 0.6563, 0.7466], ["O", 0.3243, 0.3754, 0.8033], ["Ga", 0.802, 0.8768, 0.7356], ["O", 0.2151, 0.6674, 0.8694], ["O", 0.0475, 0.3538, 0.7454], ["N", 0.6544, 0.2391, 0.7497], ["O", 0.3418, 0.9641, 0.8549], ["O", 0.503, 0.1595, 0.9168], ["O", 0.1703, 0.509, 0.6944], ["N", 0.1755, 0.3388, 0.9546], ["Ti", 0.407, 0.5449, 0.8189], ["Ti", 0.9915, 0.3235, 0.673], ["O", 0.0098, 0.0003, 0.9594], ["Ti", 0.3748, 0.2708, 0.7262], ["O", 0.1835, 0.1767, 0.7452], ["O", 0.3032, 0.3268, 0.6951], ["O", 0.1837, 0.8662, 0.9599], ["O", 0.4801, 0.4406, 0.7393], ["Ga", 0.3793, 0.664, 0.8765], ["Ga", 0.6304, 0.4606, 0.8372], ["O", 0.3941, 0.2121, 0.7673], ["N", 0.5311, 0.828, 0.8576], ["O", 0.367, 0.878, 0.9079], ["Ga", 0.9891, 0.1414, 0.8346], ["Ti", 0.9986, 0.8028, 0.9365], ["N", 0.5127, 0.9311, 0.7545], ["O", 0.8021, 0.3137, 0.8014], ["O", 0.624, 0.4242, 0.9058], ["Ga", 0.8467, 0.1506, 0.8922], ["O", 0.303, 0.1439, 0.6498], ["Ti", 0.6447, 0.5778, 0.7241], ["N", 0.1466, 0.9913, 0.695], ["Ga", 0.6767, 0.0854, 0.7356], ["Ga", 0.5499, 0.8102, 0.7763], ["O", 0.0177, 0.4956, 0.9599], ["Ga", 0.1888, 0.8977, 0.8285], ["Ti", 0.3069, 0.001, 0.6717], ["O", 0.8104, 0.2872, 0.9082], ["O", 0.3352, 0.4934, 0.8569], ["Ti", 0.0034, 0.175, 0.7509], ["N", 0.1694, 0.8355, 0.6506], ["O", 0.4861, 0.0863, 0.8048], ["O", 0.6849, 0.3349, 0.6542], ["O", 0.9987, 0.5088, 0.6503], ["N", 0.1688, 0.3356, 0.6509], ["N", 0.8814, 0.9523, 0.848], ["N", 0.6567, 0.0049, 0.9089], ["Ti", 0.1474, 0.6158, 0.7858], ["O", 0.4627, 0.1982, 0.7032], ["O", 0.2845, 0.9569, 0.7481], ["Ti", 0.8972, 0.3803, 0.8331], ["O", 0.7676, 0.7618, 0.704], ["O", 0.6993, 0.4796, 0.6993], ["O", 0.3822, 0.664, 0.7944], ["O", 0.673, 0.4588, 0.7981], ["O", 0.5042, 0.6101, 0.697], ["O", 0.0529, 0.7055, 0.9121], ["Ti", 0.3448, 0.009, 0.939], ["Ti", 0.5033, 0.8157, 0.9367], ["N", 0.8392, 0.6854, 0.655], ["N", 0.829, 0.1666, 0.9588], ["Ti", 0.5214, 0.9673, 0.8788], ["O", 0.9091, 0.2365, 0.8533], ["N", 0.4641, 0.303, 0.8501], ["O", 0.9658, 0.5235, 0.7633], ["N", 0.6367, 0.845, 0.6546], ["N", 0.9668, 0.915, 0.7556], ["O", 0.4836, 0.4672, 0.9582], ["O", 0.0196, 0.1942, 0.6957], ["O", 0.6388, 0.72, 0.7546], ["Ti", 0.4702, 0.0936, 0.7674], ["Ga", 0.3432, 0.8343, 0.7326], ["O", 0.0106, 0.0117, 0.6491], ["Ti", 0.3185, 0.3172, 0.8683], ["Ti", 0.0432, 0.4973, 0.7255], ["Ti", 0.3302, 0.4936, 0.6736], ["O", 0.3217, 0.301, 0.9085], ["O", 0.7818, 0.441, 0.8535], ["Ti", 0.663, 0.1433, 0.94], ["Ti", 0.6487, 0.6959, 0.6687], ["Ga", 0.4685, 0.1423, 0.8409], ["N", 0.8203, 0.051, 0.7403], ["Ga", 0.1301, 0.9656, 0.7351], ["N", 0.4951, 0.9894, 0.9588], ["N", 0.4339, 0.6519, 0.9137], ["O", 0.8744, 0.6865, 0.9615]]}, "structure_after_r2scan": {"lattice_angstrom": [[9.567, 5.524, 0.0], [-9.567, 5.524, 0.0], [0.0, 0.0, 45.957]], "sites_fractional": [["Ga", 0.9983, 0.5003, 0.6098], ["Ga", 0.1666, 0.8332, 0.6097], ["Ga", 0.9982, 0.0012, 0.6088], ["Ga", 0.1653, 0.3339, 0.6098], ["Ga", 0.3301, 0.6627, 0.6101], ["Ga", 0.3285, 0.1645, 0.6099], ["Ga", 0.4974, 0.5013, 0.6091], ["Ga", 0.6612, 0.8384, 0.6129], ["Ga", 0.4946, 0.0027, 0.6089], ["Ga", 0.6666, 0.3317, 0.6129], ["Ga", 0.8334, 0.6689, 0.6128], ["Ga", 0.8343, 0.17, 0.6096], ["N", 0.1651, 0.6655, 0.5961], ["N", 0.3295, 0.001, 0.595], ["N", 0.165, 0.1678, 0.5955], ["N", 0.3315, 0.4991, 0.5953], ["N", 0.4952, 0.8337, 0.597], ["N", 0.5002, 0.3328, 0.5982], ["N", 0.6671, 0.6718, 0.5979], ["N", 0.8292, 0.0001, 0.597], ["N", 0.6659, 0.1681, 0.5969], ["N", 0.8295, 0.4999, 0.5977], ["N", 0.9979, 0.8328, 0.5964], ["N", 0.0002, 0.3361, 0.5956], ["Ga", 0.1666, 0.6665, 0.5539], ["Ga", 0.3325, 1.0, 0.5534], ["Ga", 0.1667, 0.167, 0.5536], ["Ga", 0.3328, 0.4998, 0.5535], ["Ga", 0.4996, 0.8331, 0.5543], ["Ga", 0.5005, 0.333, 0.5547], ["Ga", 0.6678, 0.6684, 0.5549], ["Ga", 0.8322, 0.9996, 0.5543], ["Ga", 0.6668, 0.1675, 0.5542], ["Ga", 0.8324, 0.5002, 0.5548], ["Ga", 0.9995, 0.8327, 0.5542], ["Ga", 0.0005, 0.3341, 0.5537], ["N", 0.0, 0.5, 0.5401], ["N", 0.1667, 0.8333, 0.5401], ["N", 0.0, 0.0, 0.5401], ["N", 0.1667, 0.3333, 0.5401], ["N", 0.3333, 0.6667, 0.5401], ["N", 0.3333, 0.1667, 0.5401], ["N", 0.5, 0.5, 0.5401], ["N", 0.6667, 0.8333, 0.5401], ["N", 0.5, 0.0, 0.5401], ["N", 0.6667, 0.3333, 0.5401], ["N", 0.8333, 0.6667, 0.5401], ["N", 0.8333, 0.1667, 0.5401], ["Ga", 0.0, 0.5, 0.4975], ["Ga", 0.1667, 0.8333, 0.4975], ["Ga", 0.0, 0.0, 0.4975], ["Ga", 0.1667, 0.3333, 0.4975], ["Ga", 0.3333, 0.6667, 0.4975], ["Ga", 0.3333, 0.1667, 0.4975], ["Ga", 0.5, 0.5, 0.4975], ["Ga", 0.6667, 0.8333, 0.4975], ["Ga", 0.5, 0.0, 0.4975], ["Ga", 0.6667, 0.3333, 0.4975], ["Ga", 0.8333, 0.6667, 0.4975], ["Ga", 0.8333, 0.1667, 0.4975], ["N", 0.1667, 0.6667, 0.4836], ["N", 0.3333, 1.0, 0.4836], ["N", 0.1667, 0.1667, 0.4836], ["N", 0.3333, 0.5, 0.4836], ["N", 0.5, 0.8333, 0.4836], ["N", 0.5, 0.3333, 0.4836], ["N", 0.6667, 0.6667, 0.4836], ["N", 0.8333, 1.0, 0.4836], ["N", 0.6667, 0.1667, 0.4836], ["N", 0.8333, 0.5, 0.4836], ["N", 0.0, 0.8333, 0.4836], ["N", 1.0, 0.3333, 0.4836], ["Ga", 0.1667, 0.6667, 0.441], ["Ga", 0.3333, 1.0, 0.441], ["Ga", 0.1667, 0.1667, 0.441], ["Ga", 0.3333, 0.5, 0.441], ["Ga", 0.5, 0.8333, 0.441], ["Ga", 0.5, 0.3333, 0.441], ["Ga", 0.6667, 0.6667, 0.441], ["Ga", 0.8333, 1.0, 0.441], ["Ga", 0.6667, 0.1667, 0.441], ["Ga", 0.8333, 0.5, 0.441], ["Ga", 0.0, 0.8333, 0.441], ["Ga", 1.0, 0.3333, 0.441], ["N", 0.0, 0.5, 0.4271], ["N", 0.1667, 0.8333, 0.4271], ["N", 0.0, 0.0, 0.4271], ["N", 0.1667, 0.3333, 0.4271], ["N", 0.3333, 0.6667, 0.4271], ["N", 0.3333, 0.1667, 0.4271], ["N", 0.5, 0.5, 0.4271], ["N", 0.6667, 0.8333, 0.4271], ["N", 0.5, 0.0, 0.4271], ["N", 0.6667, 0.3333, 0.4271], ["N", 0.8333, 0.6667, 0.4271], ["N", 0.8333, 0.1667, 0.4271], ["Ga", 0.0, 0.5, 0.3845], ["Ga", 0.1667, 0.8333, 0.3845], ["Ga", 0.0, 0.0, 0.3845], ["Ga", 0.1667, 0.3333, 0.3845], ["Ga", 0.3333, 0.6667, 0.3845], ["Ga", 0.3333, 0.1667, 0.3845], ["Ga", 0.5, 0.5, 0.3845], ["Ga", 0.6667, 0.8333, 0.3845], ["Ga", 0.5, 0.0, 0.3845], ["Ga", 0.6667, 0.3333, 0.3845], ["Ga", 0.8333, 0.6667, 0.3845], ["Ga", 0.8333, 0.1667, 0.3845], ["N", 0.1667, 0.6667, 0.3705], ["N", 0.3333, 1.0, 0.3705], ["N", 0.1667, 0.1667, 0.3705], ["N", 0.3333, 0.5, 0.3705], ["N", 0.5, 0.8333, 0.3705], ["N", 0.5, 0.3333, 0.3705], ["N", 0.6667, 0.6667, 0.3705], ["N", 0.8333, 1.0, 0.3705], ["N", 0.6667, 0.1667, 0.3705], ["N", 0.8333, 0.5, 0.3705], ["N", 0.0, 0.8333, 0.3705], ["N", 1.0, 0.3333, 0.3705], ["H", 0.3333, 1.0, 0.3483], ["H", 0.1667, 0.1667, 0.3483], ["H", 0.3333, 0.5, 0.3483], ["H", 0.5, 0.8333, 0.3483], ["H", 0.6667, 0.6667, 0.3483], ["H", 0.6667, 0.1667, 0.3483], ["H", 0.8333, 0.5, 0.3483], ["H", 0.0, 0.8333, 0.3483], ["H", 1.0, 0.3333, 0.3483], ["Ga", 0.0012, 0.4989, 0.9988], ["Ga", 0.17, 0.8366, 0.0003], ["Ga", 0.0041, 0.0, 0.0005], ["Ga", 0.1689, 0.3328, 0.9984], ["Ga", 0.3355, 0.6671, 0.0031], ["Ga", 0.3353, 0.1668, 0.9993], ["Ga", 0.5005, 0.4963, 0.9998], ["Ga", 0.6666, 0.8317, 0.9993], ["Ga", 0.4998, 0.9968, 0.0002], ["Ga", 0.6689, 0.3311, 0.0012], ["Ga", 0.8377, 0.6675, 0.0005], ["Ga", 0.8327, 0.1607, 0.9999], ["N", 0.167, 0.6676, 0.0136], ["N", 0.3365, 0.0017, 0.0145], ["N", 0.1694, 0.1679, 0.0136], ["N", 0.3344, 0.4969, 0.0141], ["N", 0.504, 0.834, 0.0151], ["N", 0.5022, 0.3325, 0.0142], ["N", 0.6669, 0.6647, 0.0127], ["N", 0.8345, 0.9953, 0.0138], ["N", 0.668, 0.1642, 0.0143], ["N", 0.8349, 0.4992, 0.0137], ["N", 0.0034, 0.8348, 0.0148], ["N", 0.0013, 0.3302, 0.0136], ["Ga", 0.1659, 0.6668, 0.0563], ["Ga", 0.334, 0.0006, 0.0565], ["Ga", 0.1672, 0.1673, 0.0561], ["Ga", 0.3331, 0.4985, 0.0565], ["Ga", 0.5014, 0.8344, 0.057], ["Ga", 0.5, 0.333, 0.0565], ["Ga", 0.6666, 0.6666, 0.0559], ["Ga", 0.8335, 0.9994, 0.0563], ["Ga", 0.6669, 0.1661, 0.0565], ["Ga", 0.8339, 0.4999, 0.0563], ["Ga", 0.0008, 0.834, 0.0567], ["Ga", 0.0005, 0.3329, 0.0559], ["N", 0.0, 0.5, 0.0704], ["N", 0.1667, 0.8333, 0.0704], ["N", 0.0, 0.0, 0.0704], ["N", 0.1667, 0.3333, 0.0704], ["N", 0.3333, 0.6667, 0.0704], ["N", 0.3333, 0.1667, 0.0704], ["N", 0.5, 0.5, 0.0704], ["N", 0.6667, 0.8333, 0.0704], ["N", 0.5, 0.0, 0.0704], ["N", 0.6667, 0.3333, 0.0704], ["N", 0.8333, 0.6667, 0.0704], ["N", 0.8333, 0.1667, 0.0704], ["Ga", 0.0, 0.5, 0.113], ["Ga", 0.1667, 0.8333, 0.113], ["Ga", 0.0, 0.0, 0.113], ["Ga", 0.1667, 0.3333, 0.113], ["Ga", 0.3333, 0.6667, 0.113], ["Ga", 0.3333, 0.1667, 0.113], ["Ga", 0.5, 0.5, 0.113], ["Ga", 0.6667, 0.8333, 0.113], ["Ga", 0.5, 0.0, 0.113], ["Ga", 0.6667, 0.3333, 0.113], ["Ga", 0.8333, 0.6667, 0.113], ["Ga", 0.8333, 0.1667, 0.113], ["N", 0.1667, 0.6667, 0.127], ["N", 0.3333, 1.0, 0.127], ["N", 0.1667, 0.1667, 0.127], ["N", 0.3333, 0.5, 0.127], ["N", 0.5, 0.8333, 0.127], ["N", 0.5, 0.3333, 0.127], ["N", 0.6667, 0.6667, 0.127], ["N", 0.8333, 1.0, 0.127], ["N", 0.6667, 0.1667, 0.127], ["N", 0.8333, 0.5, 0.127], ["N", 0.0, 0.8333, 0.127], ["N", 1.0, 0.3333, 0.127], ["Ga", 0.1667, 0.6667, 0.1695], ["Ga", 0.3333, 1.0, 0.1695], ["Ga", 0.1667, 0.1667, 0.1695], ["Ga", 0.3333, 0.5, 0.1695], ["Ga", 0.5, 0.8333, 0.1695], ["Ga", 0.5, 0.3333, 0.1695], ["Ga", 0.6667, 0.6667, 0.1695], ["Ga", 0.8333, 1.0, 0.1695], ["Ga", 0.6667, 0.1667, 0.1695], ["Ga", 0.8333, 0.5, 0.1695], ["Ga", 0.0, 0.8333, 0.1695], ["Ga", 1.0, 0.3333, 0.1695], ["N", 0.0, 0.5, 0.1835], ["N", 0.1667, 0.8333, 0.1835], ["N", 0.0, 0.0, 0.1835], ["N", 0.1667, 0.3333, 0.1835], ["N", 0.3333, 0.6667, 0.1835], ["N", 0.3333, 0.1667, 0.1835], ["N", 0.5, 0.5, 0.1835], ["N", 0.6667, 0.8333, 0.1835], ["N", 0.5, 0.0, 0.1835], ["N", 0.6667, 0.3333, 0.1835], ["N", 0.8333, 0.6667, 0.1835], ["N", 0.8333, 0.1667, 0.1835], ["Ga", 0.0, 0.5, 0.2261], ["Ga", 0.1667, 0.8333, 0.2261], ["Ga", 0.0, 0.0, 0.2261], ["Ga", 0.1667, 0.3333, 0.2261], ["Ga", 0.3333, 0.6667, 0.2261], ["Ga", 0.3333, 0.1667, 0.2261], ["Ga", 0.5, 0.5, 0.2261], ["Ga", 0.6667, 0.8333, 0.2261], ["Ga", 0.5, 0.0, 0.2261], ["Ga", 0.6667, 0.3333, 0.2261], ["Ga", 0.8333, 0.6667, 0.2261], ["Ga", 0.8333, 0.1667, 0.2261], ["N", 0.1667, 0.6667, 0.24], ["N", 0.3333, 1.0, 0.24], ["N", 0.1667, 0.1667, 0.24], ["N", 0.3333, 0.5, 0.24], ["N", 0.5, 0.8333, 0.24], ["N", 0.5, 0.3333, 0.24], ["N", 0.6667, 0.6667, 0.24], ["N", 0.8333, 1.0, 0.24], ["N", 0.6667, 0.1667, 0.24], ["N", 0.8333, 0.5, 0.24], ["N", 0.0, 0.8333, 0.24], ["N", 1.0, 0.3333, 0.24], ["H", 0.3333, 1.0, 0.2622], ["H", 0.1667, 0.1667, 0.2622], ["H", 0.3333, 0.5, 0.2622], ["H", 0.5, 0.8333, 0.2622], ["H", 0.6667, 0.6667, 0.2622], ["H", 0.6667, 0.1667, 0.2622], ["H", 0.8333, 0.5, 0.2622], ["H", 0.0, 0.8333, 0.2622], ["H", 1.0, 0.3333, 0.2622], ["O", 0.6423, 0.0872, 0.6962], ["Ti", 0.2322, 0.1858, 0.7879], ["Ti", 0.8811, 0.5355, 0.6775], ["O", 0.3077, 0.6312, 0.6502], ["Ga", 0.2007, 0.6908, 0.6726], ["Ga", 0.6846, 0.8185, 0.8406], ["O", 0.7578, 0.5679, 0.7544], ["N", 0.356, 0.8442, 0.6931], ["O", 0.0335, 0.6463, 0.6997], ["Ga", 0.8369, 0.9773, 0.9379], ["Ti", 0.1878, 0.789, 0.8867], ["O", 0.878, 0.7373, 0.8061], ["O", 0.6162, 0.1493, 0.8643], ["O", 0.4735, 0.0124, 0.6485], ["O", 0.7049, 0.8465, 0.7996], ["N", 0.5971, 0.6066, 0.8276], ["O", 0.0716, 0.8379, 0.8621], ["O", 0.4885, 0.5227, 0.6488], ["O", 0.665, 0.8438, 0.9581], ["Ti", 0.5226, 0.334, 0.9382], ["Ga", 0.9874, 0.3245, 0.9476], ["O", 0.0687, 0.48, 0.8169], ["Ti", 0.9961, 0.9509, 0.8811], ["Ga", 0.0096, 0.8472, 0.6667], ["O", 0.1473, 0.1675, 0.8567], ["N", 0.0261, 0.1425, 0.793], ["N", 0.8736, 0.372, 0.701], ["Ti", 0.1505, 0.1663, 0.9314], ["Ti", 0.7147, 0.6464, 0.7895], ["N", 0.3369, 0.1699, 0.9576], ["Ti", 0.7656, 0.3977, 0.7714], ["N", 0.8833, 0.8561, 0.911], ["O", 0.1759, 0.7572, 0.8032], ["N", 0.9933, 0.1325, 0.9091], ["Ga", 0.6911, 0.3201, 0.8878], ["N", 0.1603, 0.0094, 0.8051], ["Ti", 0.6573, 0.2659, 0.6913], ["O", 0.3695, 0.6689, 0.9641], ["O", 0.6485, 0.3063, 0.9607], ["O", 0.1773, 0.0094, 0.9127], ["Ga", 0.5345, 0.9186, 0.6735], ["O", 0.8608, 0.2009, 0.6489], ["Ti", 0.1409, 0.1652, 0.6729], ["Ti", 0.9675, 0.9313, 0.796], ["Ga", 0.3438, 0.5015, 0.9416], ["O", 0.2117, 0.647, 0.7467], ["O", 0.3238, 0.3642, 0.8039], ["Ga", 0.797, 0.8665, 0.7365], ["O", 0.206, 0.6533, 0.8709], ["O", 0.0479, 0.3442, 0.7459], ["N", 0.6501, 0.2283, 0.7512], ["O", 0.3376, 0.9555, 0.8559], ["O", 0.5056, 0.1577, 0.9175], ["O", 0.1682, 0.498, 0.6949], ["N", 0.1703, 0.3374, 0.9551], ["Ti", 0.4028, 0.5346, 0.8191], ["Ti", 0.9886, 0.3148, 0.6732], ["O", 0.0094, 0.0065, 0.9594], ["Ti", 0.3709, 0.2587, 0.7259], ["O", 0.1798, 0.1646, 0.7451], ["O", 0.2995, 0.3169, 0.6951], ["O", 0.1802, 0.8737, 0.9607], ["O", 0.4785, 0.4278, 0.7391], ["Ga", 0.3755, 0.6568, 0.8766], ["Ga", 0.6276, 0.4524, 0.8383], ["O", 0.3907, 0.2021, 0.767], ["N", 0.528, 0.8201, 0.8577], ["O", 0.3708, 0.8681, 0.9074], ["Ga", 0.9873, 0.1338, 0.8342], ["Ti", 0.9984, 0.8132, 0.9375], ["N", 0.5093, 0.9214, 0.7553], ["O", 0.802, 0.3087, 0.8026], ["O", 0.6248, 0.4207, 0.9066], ["Ga", 0.845, 0.1501, 0.8915], ["O", 0.3015, 0.1364, 0.6498], ["Ti", 0.6441, 0.5671, 0.725], ["N", 0.1446, 0.9828, 0.6953], ["Ga", 0.6733, 0.0765, 0.7366], ["Ga", 0.5466, 0.8003, 0.777], ["O", 0.002, 0.4841, 0.9597], ["Ga", 0.1859, 0.8882, 0.8293], ["Ti", 0.3062, 0.9963, 0.6722], ["O", 0.8167, 0.2884, 0.9085], ["O", 0.3314, 0.485, 0.857], ["Ti", 0.0016, 0.1654, 0.7508], ["N", 0.1663, 0.8287, 0.6509], ["O", 0.4843, 0.0829, 0.8061], ["O", 0.6843, 0.3286, 0.6542], ["O", 0.9966, 0.5008, 0.6507], ["N", 0.165, 0.3267, 0.651], ["N", 0.8781, 0.9463, 0.8485], ["N", 0.662, 0.0019, 0.9092], ["Ti", 0.1487, 0.6073, 0.7866], ["O", 0.4586, 0.1861, 0.7026], ["O", 0.2804, 0.9472, 0.7485], ["Ti", 0.8989, 0.3771, 0.8341], ["O", 0.7609, 0.7506, 0.7048], ["O", 0.6991, 0.4714, 0.6998], ["O", 0.3775, 0.6535, 0.7947], ["O", 0.6699, 0.4515, 0.7989], ["O", 0.4979, 0.6006, 0.6976], ["O", 0.0557, 0.7162, 0.9136], ["Ti", 0.3296, 0.022, 0.9381], ["Ti", 0.4921, 0.8055, 0.9376], ["N", 0.8362, 0.6771, 0.6553], ["N", 0.8285, 0.1496, 0.958], ["Ti", 0.5219, 0.9593, 0.8797], ["O", 0.9106, 0.2312, 0.8532], ["N", 0.4615, 0.2957, 0.852], ["O", 0.9637, 0.5118, 0.7639], ["N", 0.6335, 0.8356, 0.6551], ["N", 0.9622, 0.9019, 0.7559], ["O", 0.484, 0.4672, 0.9588], ["O", 0.0157, 0.1849, 0.6955], ["O", 0.6336, 0.708, 0.7552], ["Ti", 0.4664, 0.0839, 0.7687], ["Ga", 0.3394, 0.8256, 0.7333], ["O", 0.0096, 0.0043, 0.649], ["Ti", 0.3127, 0.3091, 0.8688], ["Ti", 0.0416, 0.4876, 0.7264], ["Ti", 0.3281, 0.4876, 0.6747], ["O", 0.3141, 0.3051, 0.9085], ["O", 0.7818, 0.4363, 0.8541], ["Ti", 0.649, 0.131, 0.9405], ["Ti", 0.6446, 0.6867, 0.6694], ["Ga", 0.466, 0.135, 0.8426], ["N", 0.8178, 0.0421, 0.7408], ["Ga", 0.1261, 0.9549, 0.7354], ["N", 0.4926, 0.9847, 0.9585], ["N", 0.4311, 0.6449, 0.9136], ["O", 0.8712, 0.6942, 0.9616]]}, "definitions": "The barrier for holes is the channel's valence edge less the insulator's, and that for electrons is the insulator's conduction edge less the channel's. By our own rule, the glass's valence edge passes over one filled level for every 20 anions, which in oxides usually puts it 0.2 to 0.7 eV under the highest, and with nitrogen can put it further. Its conduction edge passes over up to as many empty levels that are spread over fewer than ten atoms.", "run_times": ["r²SCAN and HSE06 on the channel's crystal (4 atoms): 11 s on 16 vCPUs (Intel Xeon).", "melt, quench and vibrations of the glass with PET-MAD, 6 runs (115 atoms): 1,394 to 2,117 s each on 4 vCPUs (AMD EPYC, Intel Xeon).", "r²SCAN relaxation of the glass in the DFT code, 6 runs (115 atoms): 445 to 1,252 s each on 16 vCPUs (AMD EPYC, Intel Xeon).", "levels of the glass in the DFT code, once with HSE06 and twice with dielectric-dependent PBE0, 6 runs (115 atoms): 505 to 1,079 s each on 16 vCPUs (AMD EPYC, Intel Xeon).", "melt and quench of the insulator on the channel with PET-MAD, 10 runs (299 atoms): 1,449 to 1,948 s each on 16 vCPUs (AMD EPYC).", "r²SCAN relaxation of the stack in the DFT code, 10 runs (389 atoms): 359 to 1,301 s each on 16 vCPUs (AMD EPYC, Intel Xeon)."]}